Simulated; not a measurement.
{"formula": "PtInBi", "space_group": "F-43m", "property": "relaxed structure and formation energy", "method": {"name": "r²SCAN", "program": "dft", "known_error": "On compounds other than oxides and halides in our tests, it missed measured formation enthalpies by 0.06 eV per atom and volumes by 1.6% on average. Its competing phases and elements may have used any of our builds. Put on one zero, their energies agreed within 0.13 meV per atom in nine of ten, but about one magnetic run in fifty ended in another state."}, "notes": ["A learned potential took the relaxation's first steps, and DFT finished it. No distortion of lower symmetry was looked for, except any that an order of spins or orbitals brings, so the crystal may be unstable against one.", "The values with spin–orbit coupling rest on a further run, with no atom moved. All the others leave it out. In our tests on four compounds of Pb, formation energies lay 0.12 eV per atom below measured enthalpies on average without the coupling, and 0.03 below with it.", "The hull is built from a list of measured and predicted phases of these elements, in the same method. Most of those were relaxed by a learned potential and then loosely by DFT, which in a few left the potential's cell as it was.", "In our tests the cohesive energies of 22 transition metals missed by 0.4 eV per atom on average, and a compound carries its elements' errors in proportion.", "Without spin–orbit coupling, which lowers free atoms of Tl, Pb, Bi and Po, the cohesive energy is too high.", "The states at the Fermi level are averaged over about 0.1 eV.", "The formation energy is relative to fcc Pt, tetragonal In and rhombohedral Bi.", "Our list of phases has no other structure of this formula, so none was compared."], "structure": {"cell": {"a": 6.62}, "sites": [["Pt", "4a", 0, 0, 0], ["In", "4c", 0.25, 0.25, 0.25], ["Bi", "4d", 0.75, 0.75, 0.75]], "relaxed_in": "r²SCAN", "before_relaxation": {"source": "a calculated one from the Alexandria database", "space_group": "F-43m", "cell": {"a": 6.68}, "sites": [["Pt", "4a", 0, 0, 0], ["In", "4c", 0.25, 0.25, 0.25], ["Bi", "4d", 0.75, 0.75, 0.75]]}}, "values": {"formation_energy_eV_per_atom": -0.358, "energy_above_hull_meV_per_atom": 84, "cohesive_energy_eV_per_atom": 3.81, "band_gap_eV": 0.0, "states_at_fermi_level_per_eV_per_atom": 0.34, "unenhanced_sommerfeld_coefficient_mJ_per_K2_per_mol_of_atoms": 0.81, "density_g_per_cm3": 11.88, "volume_Å3_per_atom": 24.18, "magnetic_order": "none", "formation_energy_with_spin_orbit_eV_per_atom": -0.304, "band_gap_with_spin_orbit_eV": 0.0, "states_at_fermi_level_with_spin_orbit_per_eV_per_atom": 0.31, "dimensions_of_bonding": 3, "is_polar": false, "nearest_neighbours_Å": {"Pt–Bi": 2.87, "Pt–In": 2.87}, "neighbours": {"Pt": "4 In at 2.87 Å and 4 Bi at 2.87 Å", "In": "4 Pt at 2.87 Å and 6 Bi at 3.31 Å", "Bi": "4 Pt at 2.87 Å and 6 In at 3.31 Å"}, "lowest_mixture_of_other_formulas": [{"formula": "PtBi2", "space_group": "Pbca", "share_of_atoms": 0.5, "formation_energy_eV_per_atom": -0.276, "structure_is_from": "the Materials Project"}, {"formula": "PtIn2", "space_group": "Fm-3m", "share_of_atoms": 0.5, "formation_energy_eV_per_atom": -0.608, "structure_is_from": "the Materials Project"}], "energy_above_that_mixture_meV_per_atom": 84}, "notes_on_the_results": {"notes": ["No lower state came from starting with parallel spins."]}, "run_times": {"relaxation_and_ground_state": ["The learned potential PET-MAD, first guess at the structure, which DFT may not use (3 atoms): 18 s on 4 vCPUs (AMD EPYC).", "r²SCAN single point, 4 runs (3 atoms): from 3 s (5×5×5 k-mesh, spin-polarised) to 5 s (432 k-points, spin-polarised, light settings) on 4 vCPUs (Intel Xeon), summing to 16 s.", "r²SCAN relaxation, 2 runs (3 atoms): 5 s (8×8×8 k-mesh, 3 steps) and 43 s (14×14×14 k-mesh, 4 steps) on 4 vCPUs (Intel Xeon).", "r²SCAN single point with band energies (3 atoms, 9×9×9 k-mesh, bands at 108 k-points): 6 s on 4 vCPUs (Intel Xeon).", "r²SCAN single point with density of states (3 atoms, 12×12×12 k-mesh): 10 s on 4 vCPUs (Intel Xeon).", "r²SCAN+SOC single point with density of states (3 atoms, 12×12×12 k-mesh): 21 s on 4 vCPUs (Intel Xeon).", "Together these used 7.9 vCPU-minutes."]}}